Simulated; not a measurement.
{"material": "amorphous Si₄₆B₃₇Ca₁₇ oxide", "family": "silicate glasses and oxynitrides", "design": {"base": "Si", "second": "Ca", "second_percent": 17, "third": "B", "third_percent": 37, "fourth": null, "fourth_percent": 0, "nitrogen": 0}, "nominal_atomic_percent": {"B": 13.99, "Ca": 6.43, "O": 62.19, "Si": 17.39}, "method": "The learned potential PET-MAD-S 1.6 cooled 6 melts of about 100 atoms (starting temperature 3600 to 4400 K) at 98 to 120 K/ps, with its pressure corrected to DFT's, to 45% of their starting temperature, and then to 300 K in a few ps. r²SCAN+rVV10 then relaxed each glass's atoms and volume at 0 K. Springs kept the hot anions from pairing. So fast a quench leaves more disorder than a real glass has, and the composition may really crystallise or unmix. VASP then calculated the cells in r²SCAN+rVV10 at one k-point, without spin. A cell counts as relaxed if no force is over 0.15 eV/Å. A learned potential proposes how the ions follow a strain or a field, and directions in which it slides are pinned. That can leave one cell's modulus a fifth too high. The moduli are Voigt's averages, an upper bound. Neighbours are counted within 1.32 times the cation's usual distance to its three nearest anions, and their means are over the cations. The mean bond length averages each kind of bond's median. The formation energy is from the elements' crystals and molecules, whose runs had their own cutoff and k-meshes, with no correction. The electrons' responses are plain r²SCAN's. The spectrum is of independent electrons on a finer mesh, with the empty bands raised by HSE06's shift. Tauc's line is fitted where α is 30,000 to 200,000 per cm, and no gap is given where it ends well below the cells' lowest transitions. The index is at 633 nm, from ε∞ in a finite field, with that spectrum's dispersion.", "check_against_measurements": {"summary": "Against measurements on dense films and bulk glasses of oxides and oxynitrides, this method's mean error, and its root-mean-square error in a change, were: density 1% low and 5% (45 cases); Young's modulus 18% low and 21% (29 cases); index 1% high and 3% (34 cases); dielectric constant κ 3% low and 37% (76 cases); Tauc gap 13% low and 23% (31 cases, and 1 with no value). Over amorphous materials of all sorts, they were 1% high and 2% for 50 bond lengths, and 1% high and 13% for 53 coordination numbers. No formation energy or thermal conductivity was compared.", "properties": {"density": {"bar": "met", "least_change_taken_as_resolved": "12%"}, "Young's modulus": {"bar": "missed, with an error in a change of 21% (23% among films), against a bar of 11% and 64% for predicting no change", "least_change_taken_as_resolved": "26%"}, "refractive index": {"bar": "missed, with an error in a change of 4.1% among films, against a bar of 3.5% and 19% for predicting no change", "least_change_taken_as_resolved": "7%"}, "dielectric constant κ": {"bar": "missed, with an error in a change of 37% (45% among films), against a bar of 15% and 90% for predicting no change", "least_change_taken_as_resolved": "57%"}, "Tauc gap": {"bar": "missed, with an error in a change of 23%, against a bar of 9% and 39% for predicting no change", "least_change_taken_as_resolved": "26%"}, "mean bond length": {"bar": "missed, with an error in a change of 2.7% among films, against a bar of 2% and 22% for predicting no change", "least_change_taken_as_resolved": "4%"}, "mean coordination number": {"bar": "missed, with an error in a change of 13% (15% among films), against a bar of 10% and 69% for predicting no change", "least_change_taken_as_resolved": "17%"}}}, "density_g_per_cm3": {"mean": 2.369, "standard_error": 0.019, "cells": 6}, "youngs_modulus_gpa": {"mean": 56.156, "standard_error": 3.657, "cells": 4}, "refractive_index": {"mean": 1.532, "standard_error": 0.006, "cells": 4}, "static_dielectric_constant": {"mean": 5.524, "standard_error": 0.17, "cells": 4}, "tauc_gap_ev": {"mean": 7.201, "standard_error": 0.06, "cells": 4}, "mean_coordination": {"mean": 4.062, "standard_error": 0.015, "cells": 6}, "mean_bond_length_angstrom": {"mean": 1.756, "standard_error": 0.008, "cells": 6}, "formation_energy_ev_per_atom": {"mean": -2.877, "standard_error": 0.004, "cells": 6}, "reuss_lower_bound_on_youngs_modulus_gpa": 49.07, "neighbours": {"B": {"O": {"number": 3.107, "median_distance_angstrom": 1.377}}, "Ca": {"O": {"number": 6.103, "median_distance_angstrom": 2.407}}, "O": {"B": {"number": 0.7, "median_distance_angstrom": 1.377}, "Ca": {"number": 0.638, "median_distance_angstrom": 2.407}, "Si": {"number": 1.134, "median_distance_angstrom": 1.623}}, "Si": {"O": {"number": 4.067, "median_distance_angstrom": 1.623}}}, "spectrum": {"note": "Near and below the gap it includes the defect states that so fast a quench leaves.", "photon_energy_ev": [6.2, 6.7, 7.2, 7.7, 8.2, 8.7, 9.2, 9.7, 10.2], "epsilon_2": [0.002, 0.012, 0.043, 0.115, 0.27, 0.649, 1.062, 1.493, 1.847]}, "notes_on_the_results": {"remarks": ["Cell 2 gave no elastic constants. They came out unstable, which this method's noise can cause.", "Cell 6 gave no elastic constants. They came out unstable, which this method's noise can cause.", "HSE06's highest filled and lowest empty levels at Γ, which may be a defect's, lie 6.30, 6.07, 6.14, 6.11 eV apart in the cells. It puts the six levels on each side of the gap 1.19 eV further apart, on average, than r²SCAN does.", "Tauc's line is fitted to the cells' mean r²SCAN spectrum of independent electrons, raised by that much, where α is 30,000 to 200,000 cm⁻¹. α first reaches 10,000 cm⁻¹ at 7.30 eV and 100,000 cm⁻¹ at 8.50 eV.", "The cells' own indices are 1.520, 1.530, 1.530, 1.547, and those cells' mean density is 2.360 g/cm³."]}, "run_times": ["melt and quench on the learned potential PET-MAD-S 1.6 (with VASP's single points, to correct its pressure), 6 runs (98 to 103 atoms): 6,354 to 7,824 s each on 4 vCPUs (AMD EPYC).", "r²SCAN+rVV10 relaxation in VASP, 6 runs (98 to 103 atoms): 455 to 2,416 s each on 16 vCPUs (AMD EPYC, Intel Xeon).", "r²SCAN response to a field in VASP, 4 runs (98 to 103 atoms): 869 to 2,074 s each on 16 vCPUs (AMD EPYC, Intel Xeon).", "r²SCAN response to a field in VASP (again, by damped steps, as the Born charges had missed their sum rule), 3 runs (98 to 103 atoms): 1,035 to 2,236 s each on 16 vCPUs (AMD EPYC, Intel Xeon).", "r²SCAN+rVV10 force constants in VASP, 4 runs (98 to 103 atoms): 527 to 824 s each on 16 vCPUs (AMD EPYC, Intel Xeon).", "r²SCAN+rVV10 elastic constants in VASP, 4 runs (98 to 101 atoms): 921 to 1,327 s each on 16 vCPUs (AMD EPYC).", "HSE06 levels in VASP, 4 runs (98 to 103 atoms): 157 to 191 s each on 16 vCPUs (AMD EPYC, Intel Xeon).", "r²SCAN optical spectrum in VASP, 4 runs (98 to 103 atoms): 453 to 786 s each on 16 vCPUs (AMD EPYC, Intel Xeon).", "r²SCAN+rVV10 elastic constants in VASP, with no result, 2 runs: 1,117 to 1,319 s each on 16 vCPUs (AMD EPYC, Intel Xeon)."]}